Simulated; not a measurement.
{"formula": "C12H12N2O6", "space_group": "P-1", "property": "band gap", "method": {"name": "HSE06, without phonons or spin–orbit coupling, but for the values that name the coupling", "program": "dft", "known_error": ""}, "notes": ["Coordinates of k are in the reciprocal axes of the conventional cell."], "values": {"band_gap_eV": 3.82, "gap_type": "direct", "valence_top_at": "Γ", "conduction_bottom_at": "Γ", "least_direct_gap_eV": 3.82, "band_gap_with_spin_orbit_eV": 3.82}, "structure": {"cell": {"a": 3.586, "b": 9.036, "c": 9.81, "alpha": 109.11, "beta": 98.96, "gamma": 100.36}, "sites": [["C", "2i", 0.0176, 0.2161, 0.2135], ["C", "2i", 0.0303, 0.5106, 0.7101], ["C", "2i", 0.0879, 0.3687, 0.3259], ["C", "2i", 0.1637, 0.81, 0.9294], ["C", "2i", 0.2909, 0.6848, 0.9647], ["C", "2i", 0.4686, 0.071, 0.5633], ["H", "2i", 0.0104, 0.6113, 0.3674], ["H", "2i", 0.1088, 0.1197, 0.2421], ["H", "2i", 0.2335, 0.3896, 0.4378], ["H", "2i", 0.2199, 0.9258, 0.0185], ["H", "2i", 0.315, 0.4475, 0.8741], ["H", "2i", 0.4437, 0.8386, 0.2236], ["O", "2i", 0.3147, 0.1726, 0.5401], ["O", "2i", 0.4, 0.9339, 0.3066], ["O", "2i", 0.4726, 0.6986, 0.0922], ["N", "2i", 0.2133, 0.539, 0.8508]], "relaxed_in": "r²SCAN+rVV10", "starting_structure": "a measured one from the Crystallography Open Database"}, "ground_state": {"method": "r²SCAN+rVV10", "program": "dft", "energy_above_hull_meV_per_atom": 186, "band_gap_eV": 2.99, "magnetic_order": "none"}, "notes_on_the_results": {"notes": ["The conduction bands are as low at the zone-boundary point k = (0, 0, 0.5), to within 0.01 eV.", "Spin–orbit coupling doesn't change the gap in r²SCAN on this structure, and so is taken not to change HSE06's.", "The remaining notes are on the crystal's structure and ground state.", "Its volume ends 8% smaller than in the measured structure from which it began. The calculation leaves out thermal and zero-point expansion."]}, "run_times": {"this_property": ["HSE06 single point with band energies (32 atoms, 48 k-points, bands at 5 k-points): 19 s on 16 vCPUs (Intel Xeon).", "r²SCAN single point, 2 runs (32 atoms): 5 s (40 k-points) and 13 s (144 k-points) on 16 vCPUs (AMD EPYC).", "r²SCAN single point with band energies, 2 runs (32 atoms, 40 k-points): 6 s (bands at 30 k-points) and 10 s (bands at 131 k-points) on 16 vCPUs (AMD EPYC).", "r²SCAN+SOC single point with band energies (32 atoms, 40 k-points, with a search for the band edges over many further k-points): 15 s on 16 vCPUs (AMD EPYC).", "Together these used 18 vCPU-minutes.", "Of these, the runs added for a study of the band edges with spin–orbit coupling (methods run: r²SCAN, r²SCAN+SOC) used 13 vCPU-minutes.", "A calculation may also rest on runs that weren't added for it."]}}